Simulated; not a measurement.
{"formula": "Cu2FeIrO4", "space_group": "P-3m1", "property": "electric field gradients and quadrupole couplings", "method": {"name": "r²SCAN+U (U = 2.5 eV on Fe)", "program": "dft", "known_error": "These runs use the DFT code's usual PAW data, as the ground state did."}, "notes": ["The gradients are for atoms at rest. Vzz is the tensor's principal value of largest size. A coupling is the size of eQVzz/h, for the isotope's tabulated quadrupole moment Q (Stone, IAEA, INDC(NDS)-0833, 2021). A site's number counts its element's sites in the structure's order.", "Spin–orbit coupling is left out, which can move the gradients at and beside Ir. In our tests it moved some heavy elements' by next to nothing, and Bi's in Bi₂Se₃ by over half.", "The gradients are those of the magnetic state, whose order, uneven filling of the orbitals or slight distortion can give a site a gradient or an asymmetry that the structure's symmetry forbids. Where it makes a site's atoms differ, the largest is given. An NQR line leaves out the hyperfine field of that order, which would split it.", "The remaining notes are on the crystal's structure and ground state.", "r²SCAN binds monovalent Cu in oxides too weakly against divalent Cu and the metal, by about 0.1 eV for each Cu atom in our test against measurement. So it makes Cu₂O unstable against CuO and Cu, though the real one is stable.", "In our tests on oxides, the gap in r²SCAN with a U missed measured ones by 0.5 eV on average, and was about as often too wide as too narrow.", "With spin–orbit coupling a gap in r²SCAN+U is usually too narrow, so it needn't be nearer the real one than the gap without.", "r²SCAN+U can choose the wrong magnetic order, or give one to a crystal that really has none."], "caution": "The crystal's structure or ground state is in some doubt; see the notes after the results.", "structure": {"cell": {"a": 3.12, "c": 11.278}, "sites": [["Cu", "2d", "1/3", "2/3", 0.2493], ["Fe", "1a", 0, 0, 0], ["Ir", "1b", 0, 0, 0.5], ["O", "2d", "1/3", "2/3", 0.0878], ["O", "2d", "1/3", "2/3", 0.4124]], "relaxed_in": "r²SCAN+U (U = 2.5 eV on Fe)", "starting_structure": "a calculated one from the Open Quantum Materials Database"}, "values": {"sites": {"Cu": {"Vzz_1e21_V_per_m2": -7.82, "asymmetry": 0.01, "isotope": "63Cu", "quadrupole_coupling_size_MHz": 41.6, "highest_NQR_line_MHz": 20.8}, "Fe": {"Vzz_1e21_V_per_m2": 4.55, "asymmetry": 0.0}, "Ir": {"Vzz_1e21_V_per_m2": 5.07, "asymmetry": 0.06, "Vzz_axis": "along c", "isotope": "191Ir", "quadrupole_coupling_size_MHz": 100, "highest_NQR_line_MHz": 50.0}, "O1": {"Vzz_1e21_V_per_m2": 2.12, "asymmetry": 0.31, "isotope": "17O", "quadrupole_coupling_size_MHz": 1.31, "highest_NQR_line_MHz": 0.387}, "O2": {"Vzz_1e21_V_per_m2": -0.7, "asymmetry": 0.14, "isotope": "17O", "quadrupole_coupling_size_MHz": 0.434, "highest_NQR_line_MHz": 0.13}}}, "ground_state": {"method": "r²SCAN+U", "program": "dft", "energy_above_hull_meV_per_atom": 114, "magnetic_order": "antiferromagnetic"}, "notes_on_the_results": {"notes": ["By Löwdin's projections in the DFT code, Ir's d orbitals hold 7.39 electrons, and dxy + dx²−y² − (dxz + dyz)/2 − dz² is −0.23, with z along the axis of Vzz. These counts move charge from anions to cations, so they compare only between sites with like neighbours, and to about 0.03 electron. A positive imbalance makes Vzz more positive, but uneven p orbitals, which aren't counted, often outweigh it.", "The gradient at Ir is less sure than the known error says.", "The remaining notes are on the crystal's structure and ground state.", "In its magnetic order, a distortion shifts atoms by up to 0.01 Å, which is averaged out in the structure that is given.", "The ground state's band edges weren't searched for again with spin–orbit coupling, so its gap with that may be too wide."]}, "run_times": {"this_property": ["r²SCAN+U single point with electric field gradients (32 atoms, 144 k-points, spin-polarised): 4.1 min on 16 vCPUs (Intel Xeon).", "r²SCAN+U single point (32 atoms, 144 k-points, spin-polarised): 73 s on 16 vCPUs (AMD EPYC).", "Together these used 85 vCPU-minutes."]}}